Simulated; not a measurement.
{"formula": "PuO2Cl2", "space_group": "Pnma", "property": "magnetic ordering temperature, exchange couplings and magnons", "method": {"name": "r²SCAN+U (U = 1 eV on Pu) fit to collinear orders' energies, with a classical Monte Carlo", "program": "The DFT code and UppASD 6.0.2", "known_error": "Our tests had too few crystals with such spins to give its error."}, "notes": ["The couplings are from the energies of collinear orders, with the relaxed crystal held. 15 runs were made, in cells of up to 40 atoms. The k-meshes have 12 to 24 points.", "The Curie–Weiss temperature is much rougher than an ordering temperature, and can have the wrong sign where couplings compete.", "With the same couplings, quantum spins S would have mean-field and Curie–Weiss temperatures (S + 1)/S times as large as these classical ones.", "With a U the couplings and magnons may still be too strong. Classical spins order too low, which can hide that in the temperature.", "The remaining notes are on the crystal's structure and ground state.", "r²SCAN+U can choose the wrong magnetic order, or give one to a crystal that really has none."], "caution": "The crystal's structure or ground state is in some doubt; see the notes after the results.", "structure": {"cell": {"a": 5.815, "b": 8.432, "c": 8.841}, "sites": [["Pu", "4c", 0.0516, 0.25, 0.0627], ["Cl", "8d", 0.2041, 0.5525, 0.1169], ["O", "4c", 0.26, 0.25, 0.9265], ["O", "4c", 0.342, 0.25, 0.2936]], "relaxed_in": "r²SCAN+U (U = 1 eV on Pu)", "starting_structure": "a guess, made by putting other elements into another crystal's structure, and relaxing or resizing it with learned potentials"}, "values": {"curie_temperature_K": null}, "ground_state": {"method": "r²SCAN+U", "program": "dft", "energy_above_hull_meV_per_atom": 28, "magnetic_order": "ferromagnetic"}, "notes_on_the_results": {"notes": ["Because of the f moments of Pu, none of the figures below is given as a value.", "They are fitted to E = −Σ J e·e over pairs of unit vectors, so a positive J favours parallel spins. There are 7 couplings, out to 7.0 Å, which take in those of longer bonds. Of the couplings, 1 is too small to tell from none, and taken as none. The fit misses the energies by 0.02 meV per spin, where those energies span 2.1 meV per spin. The spins are Pu 2.0 μB, by the orders' net moments. Spin–orbit coupling is left out, and the functional describes the f moments of Pu badly, so what follows may be far from the truth.", "The chief couplings in meV, each with the first atom's number of such neighbours: Pu–Pu +0.51 (2 at 4.40 Å), +0.46 (2 at 4.40 Å), +0.04 (2 at 6.25 Å), −0.01 (4 at 6.53 Å), +0.02 (2 at 6.80 Å), +0.02 (4 at 7.04 Å).", "All of one atom's couplings add up to: Pu +2.10 meV.", "In the model this order is stable against every small turn, so no spiral, canting or other order lies lower.", "In a classical Monte Carlo (UppASD) it orders at 5.4 K, against 8.1 K in mean field. The Curie–Weiss temperature is +8.1 K for these classical spins.", "Magnons, by UppASD's linear spin-wave theory without anisotropy: their band is 4.1 meV wide, and the stiffness D of ħω = Dq² is 7.0 meV Å², the geometric mean of three principal values that run from 5.2 to 9.8. That is an exchange stiffness A of 0.05 pJ/m.", "The remaining notes are on the crystal's structure and ground state.", "The ground state's moments on plutonium are the spins alone, without the orbital moments that spin–orbit coupling brings. The real moments on plutonium, and their order, may be quite different, or they may vanish."]}, "run_times": {"this_property": ["r²SCAN+U single point, 4 runs (20 atoms, 24 k-points, spin-polarised): 87 s to 2.9 min each on 4 vCPUs (Intel Xeon), summing to 8.3 min.", "r²SCAN+U single point, 11 runs (40 atoms, spin-polarised): from 33 s (16 k-points) to 2.5 min (12 k-points) on 16 vCPUs, summing to 12 min.", "UppASD, classical Heisenberg Monte Carlo temperature scan with the model's ground state and spin waves (4 spins and 32 couplings per cell, supercells of some thousands of spins): 14 s on 16 vCPUs (Intel Xeon).", "Together these used 3.8 vCPU-hours."]}}